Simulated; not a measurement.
{"formula": "HgZn3Te4", "space_group": "Pmn2_1", "property": "point defect", "of": {"defect": "Li on Zn's site", "site": ["Zn", "4b", 0.2496, 0.335, 0.4935]}, "method": {"name": "r²SCAN+rVV10 supercell at one k-point, searched from several starting structures in PBEsol, corrected for its size, and set against HSE06's band edges", "program": "VASP 6.6.1, with our DFT code for the band edges and the permittivity, and pydefect 0.10.1 for the correction", "known_error": "Twenty-four acceptors' levels were 0.26 eV from measured ones on average, and mostly too deep; formation energies were 0.5 eV off for Schottky and Frenkel pairs, nearly all in halides, and a like calculation of neutral oxygen vacancies was 0.8 eV off."}, "notes": ["Only the nearest neighbours are listed, so longer bonds may be left out.", "The remaining notes are on the crystal's structure and ground state.", "Without spin–orbit coupling, a narrow gap in r²SCAN+rVV10 of a compound of Sb, Te, Hg or Tl can be too wide as well as too narrow.", "With spin–orbit coupling a gap in r²SCAN+rVV10 is usually too narrow, so it needn't be nearer the real one than the gap without."], "caution": "Some of these results are doubtful; see the notes after them.", "values": {"host_band_gap_eV": 1.64, "stable_charges": [0, -1], "transition_levels": [{"charges": "0/-1", "above_valence_band_eV": 0.05, "below_conduction_band_eV": 1.59, "kind": "shallow acceptor"}], "formation_energy_with_fermi_level_at_valence_band_top_eV": {"0": 0.67, "-1": 0.72}, "formation_energy_with_fermi_level_in_mid_gap_eV": -0.1, "growth_for_these_energies": {"favours_the_defect": "most", "chemical_potentials_from_elements_at_0_K_eV": {"Li": -1.77, "Zn": -1.07}, "in_equilibrium_with": ["the phases into which the crystal would decompose, in its place", "elemental Te", "solid ZnTe from the Materials Project", "solid Li₂Te from the Materials Project"]}}, "structure": {"cell": {"a": 8.719, "b": 7.549, "c": 7.193}, "sites": [["Hg", "2a", 0, 0.1658, 0], ["Zn", "2a", 0, 0.8273, 0.4953], ["Zn", "4b", 0.2496, 0.335, 0.4935], ["Te", "2a", 0, 0.1617, 0.3906], ["Te", "2a", 0, 0.8155, 0.8617], ["Te", "4b", 0.2388, 0.6594, 0.3604]], "relaxed_in": "r²SCAN+rVV10", "starting_structure": "a calculated one from the Alexandria database"}, "ground_state": {"method": "r²SCAN+rVV10", "program": "our DFT code", "energy_above_hull_meV_per_atom": 9, "magnetic_order": "none"}, "notes_on_the_results": {"notes": ["Charges from +1 to −1 were calculated, in a supercell of 48 atoms whose images lie 10.4 Å apart. There, at one mean-value k-point, away from Γ, VASP relaxed nine defect structures with PBEsol, and then, with r²SCAN+rVV10, the best at each charge that the defect held. A relaxation stops, often at its first step in the second functional, once it is predicted to gain under 4 meV more in the first or 8 meV in the second, and that gain is counted. One that runs out of steps may have up to 50 meV left. The size correction (after Kumagai and Oba) uses a static permittivity of 11.6 to 12.3 by axis. Of two sites it is on the one that is lowest at a charge of −1, by 0.03 eV in PBEsol. Its other charges were started only there, and on another site its levels may differ.", "Aligned by the mean electrostatic potential, HSE06's valence-band top lies 0.24 eV below r²SCAN+rVV10's, and its conduction-band bottom 0.23 eV above r²SCAN+rVV10's, whose gap is 1.18 eV with the supercell's settings. These values leave out spin–orbit coupling, which narrows the ground state's gap by 0.25 eV. Unless it is said below, a deep level stays put while those edges move, so its depth changes by that edge's shift.", "The level (0/−1) is shallow: no deeper state of its hole was found by a search that began in PBEsol, and a hydrogen-like model with a calculated band mass of 0.51 free-electron masses binds it by roughly 0.049 eV.", "At a charge of −1, it has 4 Te at 2.67 Å, where Zn had 4 Te at 2.64 Å.", "These energies put the crystal 9 meV per atom above its competing phases of other formulas, which is within the functional's error, so it is taken as level with them, which narrows the chemical potentials' range or fixes them.", "With the Fermi level less than 0.92 eV below the conduction-band bottom its energy is below zero, so it would form until it had pushed the Fermi level back."]}, "run_times": {"this_property": ["Our DFT code, r²SCAN single point, 2 runs (16 atoms): 12 s (24 k-points) and 52 s (96 k-points) on 4 vCPUs.", "Our DFT code, r²SCAN single point with band energies (16 atoms, 24 k-points, bands at 54 k-points): 18 s on 16 vCPUs (AMD EPYC).", "Our DFT code, r²SCAN single point with band energies, 2 runs (16 atoms): 21 s (54 k-points, bands at 4 k-points) and 34 s (24 k-points, bands at 9 k-points) on 4 vCPUs.", "Our DFT code, HSE06 single point with band energies (16 atoms, 36 k-points, bands at 2 k-points): 2.8 min on 32 vCPUs (AMD EPYC).", "Our DFT code, r²SCAN DFPT Γ-point phonons, permittivity and Born charges with their ground state (16 atoms, 48 k-points, 180-point k-mesh for the density and further k-points of its own for the field's response): 13 min on 16 vCPUs (Intel Xeon).", "pydefect, finite-size charge corrections, 8 runs: 2 to 3 s each on 4 vCPUs (AMD EPYC), summing to 19 s.", "Its runs, timed or not, include those on the perfect crystal, and any on an element, but not those behind its hull of competing phases."]}}